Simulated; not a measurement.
{"formula": "SrLa2Mn2O7", "space_group": "I4mm", "property": "electric field gradients and quadrupole couplings", "method": {"name": "r²SCAN+U (U = 1.7 eV on Mn)", "program": "dft", "known_error": "In our tests on 74 crystals, none a known magnet or with a U, 83 quadrupole couplings lay typically 10% from the measured ones, but small ones can be far off, and in four salts with nearly degenerate d orbitals Fe's Mössbauer splittings were mostly 1.6 to 3 times too large."}, "notes": ["The gradients are for atoms at rest. Vzz is the tensor's principal value of largest size. A coupling is the size of eQVzz/h, for the isotope's tabulated quadrupole moment Q (Stone, IAEA, INDC(NDS)-0833, 2021). A site's number counts its element's sites in the structure's order.", "The gradients are those of the magnetic state, whose order, uneven filling of the orbitals or slight distortion can give a site a gradient or an asymmetry that the structure's symmetry forbids. Where it makes a site's atoms differ, the largest is given. An NQR line leaves out the hyperfine field of that order, which would split it.", "The remaining notes are on the crystal's structure and ground state.", "r²SCAN+U can choose the wrong magnetic order, or give one to a crystal that really has none."], "caution": "Some of these results are doubtful; see the notes after them.", "values": {"sites": {"Sr": {"Vzz_1e21_V_per_m2": -4.8, "asymmetry": 0.0, "isotope": "87Sr", "quadrupole_coupling_size_MHz": 35.4, "highest_NQR_line_MHz": 5.9}, "La1": {"Vzz_1e21_V_per_m2": 1.68, "asymmetry": 0.0, "isotope": "139La", "quadrupole_coupling_size_MHz": 8.39, "highest_NQR_line_MHz": 1.8}, "La2": {"Vzz_1e21_V_per_m2": -17.4, "asymmetry": 0.0, "isotope": "139La", "quadrupole_coupling_size_MHz": 86.6, "highest_NQR_line_MHz": 18.6}, "Mn1": {"Vzz_1e21_V_per_m2": 0.31, "asymmetry": 0.0, "Vzz_axis": "along c (towards a neighbouring O)", "isotope": "55Mn", "quadrupole_coupling_size_MHz": 2.5, "highest_NQR_line_MHz": 0.751}, "Mn2": {"Vzz_1e21_V_per_m2": 1.15, "asymmetry": 0.0, "Vzz_axis": "along c (towards a neighbouring O)", "isotope": "55Mn", "quadrupole_coupling_size_MHz": 9.19, "highest_NQR_line_MHz": 2.76}, "O1": {"Vzz_1e21_V_per_m2": -0.27, "asymmetry": 0.0, "isotope": "17O", "quadrupole_coupling_size_MHz": 0.17, "highest_NQR_line_MHz": 0.051}, "O2": {"Vzz_1e21_V_per_m2": 6.02, "asymmetry": 0.0, "isotope": "17O", "quadrupole_coupling_size_MHz": 3.72, "highest_NQR_line_MHz": 1.12}, "O3": {"Vzz_1e21_V_per_m2": 0.92, "asymmetry": 0.0, "isotope": "17O", "quadrupole_coupling_size_MHz": 0.568, "highest_NQR_line_MHz": 0.17}, "O4": {"Vzz_1e21_V_per_m2": 5.86, "asymmetry": 0.09, "isotope": "17O", "quadrupole_coupling_size_MHz": 3.63, "highest_NQR_line_MHz": 1.09}, "O5": {"Vzz_1e21_V_per_m2": 5.89, "asymmetry": 0.01, "isotope": "17O", "quadrupole_coupling_size_MHz": 3.65, "highest_NQR_line_MHz": 1.09}}}, "structure": {"cell": {"a": 3.89, "c": 20.442}, "sites": [["Sr", "2a", 0, 0, 0], ["La", "2a", 0, 0, 0.1788], ["La", "2a", 0, 0, 0.3656], ["Mn", "2a", 0, 0, 0.5843], ["Mn", "2a", 0, 0, 0.7801], ["O", "2a", 0, 0, 0.4773], ["O", "2a", 0, 0, 0.6861], ["O", "2a", 0, 0, 0.8797], ["O", "4b", 0, 0.5, 0.0909], ["O", "4b", 0, 0.5, 0.2803]], "relaxed_in": "r²SCAN+U (U = 1.7 eV on Mn)", "starting_structure": "a calculated one from the Alexandria database"}, "ground_state": {"method": "r²SCAN+U", "program": "dft", "energy_above_hull_meV_per_atom": 13, "magnetic_order": "ferromagnetic", "kind_of_order_is_decided_in_this_method": false}, "notes_on_the_results": {"notes": ["At Mn1, a coarser mesh of k-points changes the gradient by 10%.", "By Löwdin's projections, Mn1's d orbitals hold 5.10 electrons, and dxy + dx²−y² − (dxz + dyz)/2 − dz² is −0.18, with z along the axis of Vzz; Mn2's d orbitals hold 5.08 electrons, and dxy + dx²−y² − (dxz + dyz)/2 − dz² is +0.04, with z along the axis of Vzz. These counts move charge from anions to cations, so they compare only between sites with like neighbours, and to about 0.03 electron. A positive imbalance makes Vzz more positive, but uneven p orbitals, which aren't counted, often outweigh it.", "At Sr, La1, La2, O1, O2, O3, O4 and O5, a coarser mesh of k-points may change the gradient by up to a quarter, or by 0.04 × 10²¹ V/m² where it is small.", "The remaining notes are on the crystal's structure and ground state.", "Another structure of this formula, one built by analogy with a form of SrLa₂Al₂O₇, in space group I4/mmm, lies 8 meV per atom below the crystal.", "The magnetic order is undecided, since the lowest states are too close to rank with confidence.", "The Mn ions lie on a symmetry axis and, by a rough count from the net moment, may have their d level partly filled, and no run started from a Jahn–Teller distortion that alternates from ion to ion. So r²SCAN+U could have missed a gap that needs such a distortion, or an order of the orbitals or charges.", "The electrons with a U may settle in several states, and this is the lowest that a search found in this cell.", "The crystal comes out as a metal with its U, which suits insulators: a U favours moments, and an order of charges or orbitals that would open a gap can be missed."]}, "run_times": {"this_property": ["r²SCAN+U single point with electric field gradients, 2 runs (12 atoms, spin-polarised): 30 s (675 k-points) and 48 s (1,152 k-points) on 16 vCPUs (AMD EPYC).", "r²SCAN+U single point (12 atoms, 800 k-points, spin-polarised): 37 s on 16 vCPUs (AMD EPYC).", "Together these used 31 vCPU-minutes."]}}